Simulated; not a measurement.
{"formula": "NiMo6Se8", "space_group": "P1", "property": "orbital make-up of the electronic states", "method": {"name": "r²SCAN, with Löwdin's projections of the states", "program": "our DFT code", "known_error": "In our tests on 61 crystals, our DFT code and VASP agreed within 0.05 eV on a centre and 1 point on a share nine times in ten, but another choice of orbitals often changes a share by 10 to 60% of itself, and typically moves a centre by 0.1 eV, or by 0.3 for an early metal's d and 0.7 for a metal's p."}, "notes": ["Our DFT code projects the states on free atoms' orbitals, made orthogonal by Löwdin's method, and our own script averages over energy, so counts and shares are approximate.", "A shell's centre is the mean energy of the middle 80% of its filled states, over all its element's atoms, and its marks are the means around their 10% and 90% points. Its count includes its share of the bonds, so a formally empty shell has one too.", "Energies are from the Fermi level, and states are counted down to −12 eV, or −17 for Mo 4d and Se 4p. A shell may have gaps between its marks, so its centre is a mean and needn't be a level. Weight in a distant band can pull a mark far out, and the centre too.", "Densities of states are of both spins, and are converged to about 5%, except beside narrow peaks and in dips. Those at the Fermi level are averaged over about 0.1 eV, so beside a steep edge they take in its tail.", "The rest of the states lies in shells that aren't named, such as most elements' outer s, or in no orbital, as between the atoms. Most metals' empty p shells aren't projected on, so their neighbours' counts and shares take in part of that weight.", "These states are calculated without spin–orbit coupling, which would split Se 4p."], "caution": "The crystal's structure or ground state is in some doubt; see the notes after the results.", "values": {"filled_shells": {"Ni 3d": {"electrons_per_atom": 8.8, "centre_eV": -1.81, "lower_mark_eV": -4.0, "upper_mark_eV": -0.6}, "Mo 4d": {"electrons_per_atom": 5.2, "centre_eV": -2.59, "lower_mark_eV": -6.2, "upper_mark_eV": -0.6}, "Se 4p": {"electrons_per_atom": 4.4, "centre_eV": -3.52, "lower_mark_eV": -5.6, "upper_mark_eV": -1.2}}, "states_at_the_fermi_level_per_eV_per_atom": 0.18, "mean_states_per_eV_per_atom_in_ranges_from_the_fermi_level": {"−1.5 to 0 eV": 0.83, "−0.3 to 0 eV": 0.49, "0 to 0.3 eV": 0.38, "0 to 1.5 eV": 0.18}, "shares_at_the_fermi_level_percent": {"Mo 4d": 50, "Se 4p": 31, "Ni 3d": 15, "the rest": 4}, "states_at_the_fermi_level_per_eV_per_atom_of_its_element": {"Ni 3d": 0.41, "Mo 4d": 0.23, "Se 4p": 0.11}}, "structure": {"cell": {"a": 6.771, "b": 6.803, "c": 6.812, "alpha": 88.69, "beta": 89.92, "gamma": 86.05}, "sites": [["Ni", "1a", 0, 0, 0], ["Mo", "1a", 0.0657, 0.9471, 0.3631], ["Mo", "1a", 0.2461, 0.2513, 0.492], ["Mo", "1a", 0.2897, 0.9123, 0.6979], ["Mo", "1a", 0.376, 0.0767, 0.1605], ["Mo", "1a", 0.4204, 0.73, 0.3867], ["Mo", "1a", 0.5957, 0.0433, 0.5088], ["Se", "1a", 0.0544, 0.2899, 0.1598], ["Se", "1a", 0.1039, 0.6249, 0.5591], ["Se", "1a", 0.238, 0.7462, 0.0552], ["Se", "1a", 0.452, 0.2315, 0.8041], ["Se", "1a", 0.5623, 0.3625, 0.3029], ["Se", "1a", 0.6223, 0.7169, 0.698], ["Se", "1a", 0.7203, 0.8812, 0.1814], ["Se", "1a", 0.944, 0.1249, 0.6766]], "relaxed_in": "r²SCAN", "starting_structure": "a calculated one from the Alexandria database"}, "ground_state": {"method": "r²SCAN", "program": "our DFT code", "energy_above_hull_meV_per_atom": 36, "magnetic_order": "none"}, "notes_on_the_results": {"notes": ["Within 1.5 eV of the Fermi level the density of states, per eV and atom and averaged over about 0.1 eV, is highest (1.03) at −0.75 eV. Unaveraged, it is under 0.002, as in a gap or a very light band, from about +0.67 to +1.42 eV.", "The remaining notes are on the crystal's structure and ground state.", "The ground state's bands, in r²SCAN, touch or overlap only slightly, and that functional can close a real gap."]}, "run_times": {"this_property": ["Our DFT code, r²SCAN single point with density of states (15 atoms, 180 k-points, 10×10×10 k-mesh for the density of states): 4.5 min on 16 vCPUs (AMD EPYC)."]}}